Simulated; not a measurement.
{"formula": "Bi2Te2Se", "space_group": "R-3m", "property": "core-level shift in X-ray photoemission", "of": {"line": "Bi 4f", "reference": "bismuth, in space group 166"}, "method": {"name": "r²SCAN without spin–orbit coupling, with a core electron taken out of one atom in a supercell of 80 atoms, and the valence electrons relaxed (ΔSCF). Our own script subtracts the reference crystal's result", "program": "VASP 6.6.1, with our DFT code and pydefect 0.10.1 for a charged supercell's images", "known_error": "In our tests on 31 lines of mostly covalent crystals with a gap and no oxygen or halogen, it missed the measured shifts by 0.3 eV on average, usually too high, and by about 0.9 in diamond, AlN and ZnS, while in ionic oxides most shifts were about 1 eV too high."}, "notes": ["The hole leaves the supercell charged. The screening part includes a correction of +0.08 eV for its periodic images, with the electrons' permittivity of 14.4 to 22.7 that our DFT code gives in r²SCAN.", "Counted from the valence band's top, as the known error's measurements of such crystals are too, a shift tells as much of that top as of the atom's charge. Counted from the Fermi level, as most spectra are, the line would lie higher by up to that top's real distance from the conduction band. The top is r²SCAN's, whose error differs between kinds of state, so a small shift between two crystals with unlike tops may be the functional's.", "If the valence band's top is mainly of the p states of Te, spin–orbit coupling would raise it, and the shift with it, by tenths of an eV.", "A positive shift is a higher binding energy than the reference's. The initial-state part is from the level's depth in the ground state, and the screening part is positive where the hole is screened less well than in the reference. Satellites, vibrations and surfaces are left out.", "The level's depth is from the crystal's own cell, and the screening part from two runs of the supercell with the same settings, with the hole and without. There the hole's atom is a species of its own, and the others may have softer PAW files.", "The reference was calculated at its measured structure.", "The remaining notes are on the crystal's structure and ground state.", "The ground state's two gaps alone don't show whether spin–orbit coupling has inverted the bands.", "Without spin–orbit coupling, the gap in r²SCAN+rVV10 of a compound of Pb, Bi or Po can be far wider than the real one, as it is in PbTe and Bi₂Te₃.", "With spin–orbit coupling a gap in r²SCAN+rVV10 is usually too narrow, unless the bands are inverted, so it needn't be nearer the real one than the gap without."], "caution": "Some of these results are doubtful; see the notes after them.", "values": {"binding_energy_from_the_valence_band_top_eV": 157.53, "binding_energy_shift_eV": 0.53, "initial_state_part_eV": 0.35, "screening_part_eV": 0.18, "counted_from": "the valence band's top", "reference_counted_from": "the Fermi level"}, "structure": {"cell": {"a": 4.302, "c": 30.935}, "sites": [["Bi", "6c", 0, 0, 0.3931], ["Te", "6c", 0, 0, 0.2168], ["Se", "3a", 0, 0, 0]], "relaxed_in": "r²SCAN+rVV10", "starting_structure": "a calculated one from the Materials Project"}, "ground_state": {"method": "r²SCAN+rVV10", "program": "our DFT code", "energy_above_hull_meV_per_atom": 0, "magnetic_order": "none"}, "notes_on_the_results": {"notes": ["In the supercell of the reference, bismuth, the hole raises the Fermi level by 0.3 eV, so these energies may all be too low by up to that much."]}, "run_times": {"this_property": ["Our DFT code, r²SCAN DFPT permittivity and Born charges with their ground state (5 atoms, 242 k-points, 4,840-point k-mesh for the field's response in a reduced basis): 7.0 min on 32 vCPUs (AMD EPYC).", "pydefect, image-charge correction: 2 s on 4 vCPUs (Intel Xeon).", "Its runs, timed or not, include those on its reference."]}}